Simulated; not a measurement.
{"material": "amorphous SiO₂/largely crystalline HfO₂ with an oxide layer of 50% Sn and 50% Ti, at 10.9×10¹⁴ cations/cm²", "family": "thinner and thicker dipole layers between amorphous silica and largely crystalline hafnia", "design": {"dopant": "Ti", "codopant": "Sn", "share": 50, "cations": 12}, "added_cations_1e14_per_cm2": {"Sn": 5.44, "Ti": 5.44}, "method": "Learned potentials made this structure. NEP89 quenched the two films, and PET-MAD relaxed them, and then, with every mass set to 25 u, melted the middle of the stack at 5000 K, held it at 3200 K for 4.5 ps, cooled it to 1400 K in 9 ps and then to 100 K, and relaxed it. r²SCAN at 500 eV (PAW, Γ point, dipole correction) then relaxed it for up to 12 steps, towards 0.12 eV/Å. Atoms tagged 0 stayed where the potentials put them, and those tagged 2 moved as one body. The undoped stacks' and crystalline oxides' values were calculated beforehand in the DFT code, with the same PAW files. A threshold shift is the vacuum step of a blank, which is the same stack with a layer of HfO₂, less this stack's. The blank's layer has as many cations as this one. What HSE06 adds to the blank is taken from a blank with eight. No cell was tested for whether bonds still join the silica to the hafnia.", "check_against_measurements": "At this dose the method failed its check. With La, Al and Y, mean shifts from the blank were 0.37 V off, where predicting no shift gives 0.29, though the three came out in the measured order. From the stack with no layer, which wasn't the check's zero, they were 0.20 V off. The measured values were interpolated or scaled from other doses, and the other elements and quantities are unchecked at this one. No measured shift was compared for Sn. Measured with Ti alone, in other stacks: about +0.25 V for 1 nm of its oxide (Maeng et al., Applied Physics Letters 96, 082905, 2010).", "limits": "There is no silicon channel, gate metal or fixed charge, and the layer was put at the interface by hand. The potentials have no explicit long-range electrostatics. PET-MAD's energies favour large dipoles more than r²SCAN's do, so it probably exaggerates differences between layers. The slab's free faces can set its gap. The melt's height is fixed by an assumed volume for each oxide, which the added thickness mostly repeats.", "note": "This is one small glass. Its step scatters from glass to glass by 0.6 to 1.2 V, depending on the layer, so only the mean of many is a prediction. A state's shares are as the DFT code divides it among the atoms, and another division would give other shares.", "zero_of_the_shifts": "The blank only adds HfO₂ to HfO₂, which should shift nothing, yet its vacuum step lies 0.41 ± 0.05 V from that of the stack with no layer, for an unknown cause. So the zero of these shifts is unsure by about that much, and those from the blank were mostly more negative than the measured ones. This layer's mean shift is negative from the blank and positive from the stack with no layer, so the calculation doesn't show which way it moves a threshold.", "threshold_shift_of_all_cells_V": {"mean": -0.137, "standard_error": 0.065, "cells": 120, "mean_from_the_stack_with_no_layer": 0.294}, "r2SCAN": {"vacuum_step_hafnia_less_silica_eV": -1.237, "slab_gap_eV": 2.782, "highest_filled_state_shares": {"O": 0.96, "Si": 0.0, "Hf": 0.01, "Sn": 0.02, "Ti": 0.01}, "lowest_empty_state_shares": {"O": 0.17, "Si": 0.0, "Hf": 0.02, "Sn": 0.0, "Ti": 0.8}, "threshold_shift_V": 0.001, "largest_force_left_eV_per_angstrom": 0.092, "dopants": {"Sn": {"effective_coordination_number": 5.26, "oxygen_bond_angstrom": 2.038, "share_of_its_oxygens_on_Si": 0.0, "share_of_its_oxygens_on_Hf": 0.85}, "Ti": {"effective_coordination_number": 4.3, "oxygen_bond_angstrom": 1.856, "share_of_its_oxygens_on_Si": 0.18, "share_of_its_oxygens_on_Hf": 0.68}}, "Si_O_Si_bridges": 46, "oxygens_on_one_Si": 4, "O_O_bonds": 0}, "structure_from_the_learned_potentials": {"cell_angstrom": [10.5, 10.5, 31.0], "elements": "O Si O O Si Si O O O O O Si O Si O Si O O Si O O O O Si Si O Si O Si O Si O O O Si Si O O Si O O O Si O Si O Si Si Si O O O Si Si O O O Si O O O O O O O Si O O O O O O O O O Hf Hf O O O O O O O O Hf O O O O O O O Hf O O O O O O Hf Hf O O O O Hf O Hf Hf O O O Hf Hf O O O O Hf O O O Hf O Hf O O O Hf Hf Hf O Hf O Hf O Hf Hf Hf Hf O O Hf O O O O O Sn O O Ti O Sn O Ti Sn O O O O O O O O O Ti O O Sn Ti O O Sn Ti Ti O Sn O", "tags": "100000110010011000101101101111001010101110010001001100001110001000001010212211122222122112221212211112211111122111121221112122222222221111221111111111111111111111111111111111111111", "positions_angstrom": [[8.463, 9.358, 9.886], [5.124, 1.172, 6.498], [5.323, 3.706, 8.836], [8.865, 1.651, 6.201], [7.66, 2.62, 6.72], [10.136, 1.412, 7.172], [4.071, 5.673, 16.452], [3.888, 0.428, 10.575], [8.237, 4.099, 6.468], [4.528, 6.225, 8.842], [0.182, 7.853, 12.828], [8.641, 9.618, 8.328], [7.549, 8.554, 5.477], [4.6, 1.502, 11.502], [3.574, 2.642, 11.914], [0.167, 6.698, 8.862], [8.772, 8.165, 7.626], [3.753, 8.69, 9.304], [2.905, 10.017, 9.707], [9.89, 0.076, 8.05], [10.267, 4.079, 10.407], [5.116, 0.89, 12.899], [0.75, 8.021, 8.066], [9.697, 7.068, 11.818], [0.956, 0.458, 11.647], [2.434, 0.303, 8.362], [7.359, 8.601, 10.79], [8.168, 7.601, 11.779], [3.096, 4.17, 11.843], [3.294, 4.552, 10.28], [5.025, 7.752, 8.887], [9.002, 6.321, 5.658], [5.911, 1.962, 10.614], [10.246, 2.674, 8.2], [8.974, 1.566, 12.057], [6.013, 2.256, 9.033], [9.874, 0.214, 12.015], [3.163, 4.462, 7.439], [10.19, 2.568, 9.827], [1.535, 4.313, 12.319], [6.586, 9.746, 11.573], [3.552, 1.296, 6.118], [1.809, 5.321, 7.137], [1.552, 0.776, 13.123], [9.44, 5.14, 6.686], [1.423, 5.681, 8.69], [2.34, 0.419, 6.752], [10.46, 4.177, 12.016], [8.935, 7.883, 6.018], [7.305, 10.165, 7.604], [1.65, 9.78, 10.738], [9.758, 2.871, 12.722], [4.047, 4.688, 8.831], [1.264, 8.144, 6.517], [5.156, 1.198, 8.136], [0.493, 4.634, 6.416], [6.259, 7.816, 9.928], [6.516, 0.112, 12.926], [8.807, 1.96, 10.478], [9.471, 5.82, 8.164], [0.996, 1.225, 6.347], [10.416, 8.448, 5.614], [9.725, 5.558, 12.485], [2.024, 6.709, 6.27], [6.22, 2.295, 6.008], [6.49, 9.203, 6.556], [7.465, 2.416, 8.324], [5.609, 8.139, 7.411], [10.313, 7.093, 10.348], [2.268, 9.375, 6.23], [0.901, 1.732, 10.556], [5.518, 10.246, 5.821], [4.456, 5.035, 25.473], [2.316, 1.391, 18.247], [6.941, 10.284, 23.706], [8.416, 3.284, 25.092], [1.534, 8.435, 20.222], [2.127, 6.397, 14.835], [10.4, 2.805, 19.569], [1.691, 3.281, 23.707], [4.458, 8.533, 25.47], [6.938, 3.285, 23.71], [9.663, 3.293, 23.505], [4.459, 1.534, 25.47], [2.975, 5.154, 21.744], [5.826, 5.035, 24.0], [4.416, 10.286, 23.513], [3.018, 8.491, 21.714], [9.238, 7.527, 17.51], [1.691, 6.781, 23.709], [2.016, 1.529, 25.52], [9.711, 1.536, 25.459], [8.379, 8.579, 21.748], [0.577, 5.031, 23.992], [5.445, 3.308, 19.998], [7.27, 8.535, 25.521], [2.015, 5.029, 25.522], [5.55, 5.118, 21.835], [5.558, 8.518, 21.661], [1.752, 10.378, 16.044], [10.077, 9.38, 16.93], [0.58, 8.53, 23.99], [4.412, 6.786, 23.514], [5.221, 6.382, 19.633], [5.491, 1.517, 21.897], [0.278, 6.683, 19.996], [6.761, 1.67, 20.289], [6.636, 7.097, 15.974], [9.384, 6.744, 21.432], [0.581, 1.53, 23.989], [7.271, 1.533, 25.52], [3.753, 8.074, 17.286], [7.675, 1.25, 12.936], [9.486, 10.329, 21.434], [6.789, 5.012, 20.09], [2.016, 8.532, 25.52], [10.173, 5.327, 15.287], [6.94, 6.784, 23.71], [1.693, 10.282, 23.704], [4.031, 3.315, 21.406], [8.009, 10.318, 19.909], [8.012, 3.31, 19.744], [9.709, 5.036, 25.466], [9.425, 3.259, 21.39], [9.711, 8.532, 25.461], [8.417, 6.782, 25.094], [4.411, 3.289, 23.515], [9.663, 6.785, 23.505], [7.269, 5.034, 25.523], [3.161, 3.28, 25.099], [8.417, 10.282, 25.09], [5.828, 1.533, 23.999], [9.666, 10.285, 23.505], [3.163, 10.28, 25.096], [0.303, 8.476, 21.887], [2.104, 6.978, 16.939], [6.266, 8.499, 18.399], [4.155, 6.776, 21.355], [3.163, 6.78, 25.099], [5.829, 8.534, 23.998], [4.173, 10.235, 21.288], [8.288, 4.96, 21.601], [2.389, 3.548, 20.051], [8.488, 6.008, 16.664], [4.685, 0.158, 16.727], [1.4, 5.206, 17.574], [6.916, 5.434, 17.912], [1.302, 8.622, 18.068], [5.504, 0.147, 19.709], [6.317, 10.401, 17.707], [9.888, 10.253, 15.049], [0.718, 8.002, 15.762], [0.784, 0.824, 14.888], [2.704, 6.692, 19.796], [7.008, 8.595, 20.262], [3.146, 9.653, 19.609], [1.652, 5.218, 20.35], [1.491, 1.609, 19.992], [2.27, 3.776, 15.252], [6.556, 9.54, 14.109], [8.275, 1.585, 21.674], [0.185, 2.34, 15.883], [7.848, 9.655, 16.566], [0.355, 4.901, 21.765], [7.131, 1.669, 18.084], [3.047, 1.435, 21.317], [0.528, 10.274, 20.13], [7.512, 8.505, 15.208], [3.899, 4.967, 13.024], [9.302, 4.146, 17.247], [5.365, 6.792, 17.609], [3.369, 5.073, 14.823], [8.864, 7.363, 14.805], [9.821, 0.574, 17.861], [2.996, 10.136, 17.634], [0.662, 4.078, 16.245], [0.245, 6.944, 14.415], [7.85, 6.803, 20.049], [9.068, 2.364, 18.048], [0.334, 1.644, 21.857]]}, "structure_after_r2SCAN": {"cell_angstrom": [10.5, 10.5, 31.0], "elements": "O Si O O Si Si O O O O O Si O Si O Si O O Si O O O O Si Si O Si O Si O Si O O O Si Si O O Si O O O Si O Si O Si Si Si O O O Si Si O O O Si O O O O O O O Si O O O O O O O O O Hf Hf O O O O O O O O Hf O O O O O O O Hf O O O O O O Hf Hf O O O O Hf O Hf Hf O O O Hf Hf O O O O Hf O O O Hf O Hf O O O Hf Hf Hf O Hf O Hf O Hf Hf Hf Hf O O Hf O O O O O Sn O O Ti O Sn O Ti Sn O O O O O O O O O Ti O O Sn Ti O O Sn Ti Ti O Sn O", "tags": "100000110010011000101101101111001010101110010001001100001110001000001010212211122222122112221212211112211111122111121221112122222222221111221111111111111111111111111111111111111111", "positions_angstrom": [[8.469, 9.358, 9.888], [5.124, 1.172, 6.498], [5.323, 3.706, 8.836], [8.865, 1.651, 6.201], [7.66, 2.62, 6.72], [10.136, 1.412, 7.172], [4.474, 5.768, 16.358], [3.898, 0.426, 10.594], [8.237, 4.099, 6.468], [4.528, 6.225, 8.842], [0.346, 7.85, 12.764], [8.641, 9.618, 8.328], [7.549, 8.554, 5.477], [4.648, 1.478, 11.52], [3.655, 2.645, 11.936], [0.167, 6.698, 8.862], [8.772, 8.165, 7.626], [3.753, 8.69, 9.304], [2.922, 10.02, 9.703], [9.89, 0.076, 8.05], [10.37, 4.081, 10.41], [5.188, 0.869, 12.918], [0.75, 8.021, 8.066], [9.763, 7.082, 11.833], [1.042, 0.468, 11.634], [2.434, 0.303, 8.362], [7.385, 8.591, 10.809], [8.231, 7.627, 11.821], [3.178, 4.17, 11.827], [3.275, 4.522, 10.254], [5.025, 7.752, 8.887], [9.002, 6.321, 5.658], [5.944, 1.935, 10.61], [10.246, 2.674, 8.2], [9.065, 1.6, 12.087], [6.013, 2.256, 9.033], [9.977, 0.256, 12.07], [3.163, 4.462, 7.439], [10.252, 2.574, 9.829], [1.629, 4.336, 12.348], [6.642, 9.728, 11.633], [3.552, 1.296, 6.118], [1.809, 5.321, 7.137], [1.761, 0.789, 13.047], [9.44, 5.14, 6.686], [1.423, 5.681, 8.69], [2.34, 0.419, 6.752], [10.554, 4.2, 12.017], [8.935, 7.883, 6.018], [7.305, 10.165, 7.604], [1.666, 9.762, 10.72], [9.844, 2.91, 12.738], [4.047, 4.688, 8.831], [1.264, 8.144, 6.517], [5.156, 1.198, 8.136], [0.493, 4.634, 6.416], [6.26, 7.831, 9.946], [6.61, 0.123, 12.966], [8.881, 1.975, 10.506], [9.471, 5.82, 8.164], [0.996, 1.225, 6.347], [10.416, 8.448, 5.614], [9.79, 5.567, 12.462], [2.024, 6.709, 6.27], [6.22, 2.295, 6.008], [6.49, 9.203, 6.556], [7.465, 2.416, 8.324], [5.609, 8.139, 7.411], [10.305, 7.103, 10.337], [2.268, 9.375, 6.23], [0.971, 1.73, 10.533], [5.518, 10.246, 5.821], [4.999, 5.041, 25.477], [2.828, 1.425, 18.24], [7.483, 10.29, 23.709], [8.958, 3.29, 25.096], [2.059, 8.439, 20.207], [2.516, 6.46, 14.715], [10.925, 2.817, 19.555], [2.233, 3.287, 23.71], [5.001, 8.539, 25.474], [7.48, 3.291, 23.714], [10.205, 3.298, 23.509], [5.001, 1.54, 25.474], [3.514, 5.16, 21.796], [6.368, 5.041, 24.004], [4.958, 10.292, 23.517], [3.54, 8.509, 21.708], [9.696, 7.522, 17.502], [2.233, 6.786, 23.713], [2.559, 1.535, 25.524], [10.253, 1.542, 25.462], [8.898, 8.58, 21.758], [1.12, 5.037, 23.996], [5.978, 3.312, 20.004], [7.813, 8.541, 25.525], [2.558, 5.034, 25.526], [6.084, 5.132, 21.827], [6.09, 8.523, 21.655], [2.198, 10.382, 16.037], [10.538, 9.396, 16.936], [1.123, 8.536, 23.993], [4.954, 6.792, 23.518], [5.718, 6.38, 19.63], [6.03, 1.527, 21.896], [0.81, 6.68, 20.027], [7.296, 1.68, 20.291], [7.047, 7.153, 15.99], [9.904, 6.751, 21.443], [1.123, 1.536, 23.993], [7.814, 1.539, 25.524], [4.22, 8.116, 17.265], [7.75, 1.284, 12.942], [10.022, 10.326, 21.437], [7.307, 5.022, 20.081], [2.559, 8.538, 25.524], [10.565, 5.353, 15.182], [7.482, 6.79, 23.714], [2.236, 10.287, 23.708], [4.578, 3.32, 21.415], [8.543, 10.307, 19.919], [8.542, 3.324, 19.724], [10.252, 5.042, 25.47], [9.963, 3.269, 21.391], [10.253, 8.538, 25.465], [8.959, 6.788, 25.097], [4.953, 3.295, 23.519], [10.206, 6.791, 23.508], [7.811, 5.04, 25.527], [3.704, 3.286, 25.103], [8.959, 10.288, 25.094], [6.37, 1.539, 24.002], [10.209, 10.29, 23.508], [3.705, 10.286, 25.1], [0.831, 8.498, 21.877], [2.568, 7.032, 16.83], [6.743, 8.508, 18.423], [4.683, 6.792, 21.37], [3.705, 6.786, 25.103], [6.371, 8.54, 24.002], [4.696, 10.239, 21.278], [8.816, 4.96, 21.589], [2.938, 3.571, 20.065], [8.908, 6.05, 16.631], [5.178, 0.21, 16.743], [1.826, 5.286, 17.423], [7.362, 5.467, 17.894], [1.776, 8.624, 18.047], [6.032, 0.168, 19.714], [6.798, 10.412, 17.728], [10.313, 10.281, 15.064], [1.122, 8.032, 15.713], [1.203, 0.836, 14.882], [3.23, 6.689, 19.832], [7.536, 8.598, 20.259], [3.671, 9.664, 19.587], [2.2, 5.225, 20.431], [2.018, 1.628, 19.987], [2.68, 3.838, 15.162], [6.777, 9.606, 14.187], [8.819, 1.596, 21.66], [0.634, 2.361, 15.869], [8.295, 9.652, 16.546], [0.884, 4.899, 21.8], [7.646, 1.668, 18.078], [3.584, 1.444, 21.298], [1.053, 10.288, 20.116], [7.874, 8.56, 15.175], [4.094, 5.011, 12.882], [9.751, 4.172, 17.192], [5.796, 6.819, 17.614], [3.755, 5.14, 14.72], [9.236, 7.398, 14.816], [10.293, 0.602, 17.84], [3.476, 10.171, 17.614], [1.074, 4.131, 16.156], [0.604, 6.994, 14.366], [8.37, 6.812, 20.054], [9.572, 2.402, 18.042], [0.876, 1.657, 21.85]]}, "run_times": ["melt and quench of 2 cells with the learned potential PET-MAD, 64 runs (180 atoms): 2,502 to 6,397 s each on 4 vCPUs (AMD EPYC, Intel Xeon).", "r²SCAN relaxation, 127 runs (180 atoms): 124 to 801 s each on 16 vCPUs (AMD EPYC, Intel Xeon).", "HSE06 single point, 4 runs (180 atoms): 538 to 1,555 s each on 16 vCPUs (AMD EPYC, Intel Xeon)."]}